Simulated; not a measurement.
{"formula": "Pt2SnS6", "space_group": "C2/m", "property": "point defect", "of": {"defect": "interstitial Pt"}, "method": {"name": "HSE06 supercell at one k-point, with the atoms held where r²SCAN+rVV10 left them after a search in PBEsol, and corrected for its size", "program": "VASP 6.6.1, with our DFT code for the band gap and the permittivities, and pydefect 0.10.1 for the correction"}, "notes": ["Charges from +4 to −2 were calculated, in a supercell of 54 atoms whose images lie 10.7 Å apart. There, at one mean-value k-point, away from Γ, VASP relaxed 26 defect structures with PBEsol, and then, with r²SCAN+rVV10, the best at each charge that the defect held. A relaxation stops, often at its first step in the second functional, once it is predicted to gain under 4 meV more in the first or 8 meV in the second, and that gain is counted. One that runs out of steps may have up to 50 meV left. The size correction (after Kumagai and Oba) uses a static permittivity of 6.4 to 16.0 by axis.", "Each charge's spin was chosen at a k-point that splits degenerate levels, and in PBEsol unless another came close there, so a higher one may be the true one. Only its likeliest places were calculated, so a lower one may have been missed. Only the nearest neighbours are listed, so longer bonds may be left out.", "The remaining notes are on the crystal's structure and ground state.", "The gap in r²SCAN+rVV10 is typically 20 to 30% too narrow, by our tests."], "caution": "Some of these results are doubtful; see the notes after them.", "values": {"host_band_gap_eV": 1.93, "stable_charges": [2, 1, 0], "further_charges_may_be_stable": true, "transition_levels": [{"charges": "+2/+1", "above_valence_band_eV": 1.13, "below_conduction_band_eV": 0.79}, {"charges": "+1/0", "above_valence_band_eV": 1.15, "below_conduction_band_eV": 0.78}]}, "structure": {"cell": {"a": 11.417, "b": 3.579, "c": 9.937, "beta": 113.78}, "sites": [["Pt", "4i", 0.3312, 0, 0.6641], ["Sn", "2a", 0, 0, 0], ["S", "4i", 0.0165, 0, 0.2647], ["S", "4i", 0.3206, 0, 0.42], ["S", "4i", 0.3257, 0, 0.9016]], "relaxed_in": "r²SCAN+rVV10", "starting_structure": "a calculated one from the Alexandria database"}, "ground_state": {"method": "r²SCAN+rVV10", "program": "our DFT code", "energy_above_hull_meV_per_atom": 0, "magnetic_order": "none"}, "notes_on_the_results": {"notes": ["VASP then ran HSE06 on six of the defect's structures and on the perfect cell, with the atoms held. Those are the states that were stable in r²SCAN or might become so, with any other spin that lay lowest in PBEsol but that neither of the two could hold, and the hybrid hasn't tested any other charge. The valence-band top is the perfect cell's highest level, moved by r²SCAN's step from its k-point to the true top, and the gap of 1.9 eV is HSE06's by our DFT code. These values leave out spin–orbit coupling, which widens the ground state's gap by 0.02 eV.", "A carrier is widely spread in the hybrid. In so small a cell its exchange with itself and the size correction then make its level too deep, so that isn't settled.", "A charge of −1 isn't counted, since its last carriers are probably the band's own, which only so small a cell holds near the defect.", "As the Fermi level rises through the gap, the defect's charge seems to go from +2 to +1, then 0, then −1. (+2/+1) lies 1.13 eV above the valence-band top and 0.79 eV below the conduction-band bottom. (+1/0) lies 1.15 eV above the valence-band top and 0.78 eV below the conduction-band bottom. (0/−1) isn't settled, and came out 1.87 eV above the valence-band top and 0.06 eV below the conduction-band bottom.", "Counting from the valence-band top, the study from r²SCAN+rVV10's energies, in the same gap, has (+2/0) at 0.97 eV.", "At a charge of +2, it has 6 S at 2.37 to 2.42 Å, and one Sn atom has moved 3.5 Å away from it. At a charge of +1, with one unpaired electron and 49% of the atoms' spin on one Pt and one S, it has 6 S at 2.38 to 2.78 Å. At a charge of 0, it has 6 S at 2.36 to 2.61 Å. At a charge of −1, with one unpaired electron and 73% of the atoms' spin on five Pt and two S, it has 6 S at 2.36 to 2.55 Å.", "At a charge of −1 a carrier has a wide orbital, which in so small a cell gains up to 0.12 eV too much by exchange with itself, so it may be bound that much less.", "Where Pt has a partly filled d or f shell, its levels are less sure, since its structures and spins come from semilocal functionals, and a hybrid too can misplace such a shell. At charges of +4, +2 and 0, six of the structures began with this Pt exchanged with a nearby Sn. Low-lying results were relaxed at neighbouring charges too. The promising ones were relaxed with r²SCAN+rVV10 too, and were to count only where they lay over 0.05 eV below the best other structure. In VASP's runs with r²SCAN+rVV10, those led to a lower structure than the rest of the search did, by 0.24 eV at +2. At +2 the hybrid was run both on the best of those structures and on the best other one, and took the lower by its own energies. At +2 this Pt has taken the place of one Sn, and lies 0.17 Å from that site. So the defect is there really Pt on Sn's site, with an interstitial Sn 3.64 Å away. At +2 that Sn has 6 S at 2.62 to 2.74 Å. No barrier between the forms was calculated, so a higher one may persist, with other levels. Not every stable charge has that form, and a level between two forms holds only in equilibrium, since the atoms have to change places. Once this Pt has the site of one Sn, and that atom lies about 3.9 Å away or more, the two are taken as separate defects, and aren't counted here. Those may together cost less.", "The charge +1 is stable by only 0.01 eV, which is within this method's error, so it may not be stable at all."], "on_the_method": {"known_error": "This sort of defect wasn't checked systematically, but donors' levels deeper than 0.1 eV were 0.3 eV from measured ones on average, and anion vacancies' 0.5 eV."}}, "run_times": {"this_property": ["Our DFT code, r²SCAN single point, 2 runs (9 atoms): 9 s (54 k-points) and 17 s (240 k-points) on 4 vCPUs (AMD EPYC).", "Our DFT code, r²SCAN single point with band energies, 4 runs (9 atoms, 54 k-points): from 10 s (bands at 15 k-points) to 17 s (bands at 103 k-points) on 4 vCPUs (AMD EPYC), summing to 50 s.", "Our DFT code, HSE06 single point with band energies (9 atoms, 120 k-points, bands at 8 k-points): 2.9 min on 16 vCPUs (Intel Xeon).", "Our DFT code, r²SCAN single point with band energies (9 atoms, 135 k-points, bands at 4 k-points): 14 s on 4 vCPUs (Intel Xeon).", "Our DFT code, r²SCAN DFPT Γ-point phonons, permittivity and Born charges with their ground state (9 atoms, 120 k-points, further k-points of its own for the field's response): 1.8 min on 16 vCPUs (Intel Xeon).", "pydefect, finite-size charge corrections, 32 runs: 2 to 6 s each on 4 vCPUs, summing to 96 s.", "Its runs, timed or not, include those on the perfect crystal, and the semilocal search for the defect's structures."]}}